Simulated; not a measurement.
{"formula": "U(P2S6)2", "space_group": "I4_1/a", "property": "lattice thermal conductivity", "of": {"temperature_K": 300}, "method": {"name": "the phonons' Boltzmann equation by relaxation times, with three-phonon and isotope scattering but none by spins, and wave-like tunnelling between branches, on forces from r²SCAN+rVV10", "program": "The DFT code and phono3py 4.13, with our own scripts for the force constants", "known_error": "In our tests near 300 K, some in PBEsol, crystals that were too anharmonic for this method or had imaginary modes came out at 0.3 to 4 times the measured value."}, "notes": ["The crystal is taken as perfectly ordered, and any mixing of its elements on one kind of site, as in a solid solution, would usually lower the conductivity, and greatly if their masses differ widely.", "The forces are those of the ferromagnetic state that was calculated, at 0 K. Heat that the spins carry is left out, and so is their scattering of phonons. That scattering would lower the lattice's part, above all where the spins are disordered. In our test at 300 K, MnF₂, MnO and MnTe, and NiO and Fe₂O₃ with a U, came out at 0.7 to 1.4 times their measured conductivities, but Cr₂O₃ at 3.4 times.", "An element's sites are numbered in the order in which the structure lists them.", "Wavevectors q are in the reciprocal axes of the conventional cell.", "The vibrations are calculated without spin–orbit coupling, which can shift them with such heavy atoms.", "The remaining notes are on the crystal's structure and ground state.", "A partly filled 5f shell has several states in r²SCAN, and a calculation can end in one that is up to 0.1 eV per atom above the lowest, with another gap and another ranking of the magnetic orders.", "The ground state's moments on uranium are the spins alone, without the orbital moments that spin–orbit coupling brings. The real moments on uranium, and their order, may be quite different, or they may vanish.", "r²SCAN puts the filled 5f levels of uranium too high and the empty ones too low, so the real gap may be much wider than r²SCAN's.", "With spin–orbit coupling a gap in r²SCAN+rVV10 is usually too narrow, so it needn't be nearer the real one than the gap without.", "r²SCAN+rVV10 can choose the wrong magnetic order, or give one to a crystal that really has none."], "caution": "Some of these results are doubtful; see the notes after them.", "structure": {"origin_choice": 2, "cell": {"a": 12.915, "c": 9.859}, "sites": [["U", "4a", 0, 0.25, 0.125], ["P", "16f", 0.0054, 0.0661, 0.3805], ["S", "16f", 0.0654, 0.4175, 0.5741], ["S", "16f", 0.082, 0.3687, 0.9029], ["S", "16f", 0.0955, 0.4305, 0.2272]], "relaxed_in": "r²SCAN+rVV10", "starting_structure": "a calculated one from the Materials Project"}, "values": {"conductivity_W_per_m_K": null}, "ground_state": {"method": "r²SCAN+rVV10", "program": "dft", "energy_above_hull_meV_per_atom": 0, "magnetic_order": "ferromagnetic", "kind_of_order_is_decided_in_this_method": false}, "notes_on_the_results": {"notes": ["The conductivity isn't settled, since the fitted force constants give imaginary phonons, among them one of 5i cm⁻¹ at q = (1/12, 1/4, 0) (in the Brillouin zone of I4_1/a), moving the atoms mostly perpendicular to c, with 53% of its kinetic energy on S (19% on S2 and 18% on S1), 32% on U and 16% on P, which may be the fit's error or a real instability.", "With the imaginary modes simply left out, phono3py gives 0.84 W/(m K) at 300 K, as a mean over directions, with principal values from 0.71 to 1.1. That is by relaxation times and tunnelling, and without four-phonon scattering. It may be far off, and counts as no value. In our test in DFT, five real crystals with modes of up to 110i cm⁻¹ came out at 0.3 to 1.9 times their measured conductivities.", "Its stability wasn't tested further by a spectrum from frozen waves.", "The remaining notes are on the crystal's structure and ground state.", "The magnetic order is undecided, since the lowest states are too close to rank with confidence.", "A distortion to a lower symmetry strains the crystal by up to 0.3% and shifts atoms by up to 0.02 Å, which is averaged out in the structure that is given."]}, "run_times": {"this_property": ["Drawing of randomly displaced supercells: 2 s on 4 vCPUs (AMD EPYC).", "r²SCAN+rVV10 single point, 48 runs (spin-polarised): from 64 s (102 atoms, 2 k-points) to 16 min (170 atoms, 2×2×2 k-mesh) on 16 vCPUs (AMD EPYC), summing to 2.8 h.", "PBEsol+U single point, 2 runs (34 atoms, 16 k-points, spin-polarised): 29 to 36 s each on 16 vCPUs (AMD EPYC).", "PBEsol+U search for the lowest filling of the orbitals (34 atoms, 9 k-points, spin-polarised, light settings): 4.2 min on 4 vCPUs (AMD EPYC).", "PBEsol+U relaxation, 2 runs (34 atoms, spin-polarised): 97 s (45 k-points, 2 steps) and 4.7 min (16 k-points, 13 steps) on 16 vCPUs (AMD EPYC).", "PBEsol+U single point with band energies, 2 runs (34 atoms, 45 k-points, spin-polarised): 64 s (bands at 15 k-points) and 97 s (bands at 47 k-points) on 16 vCPUs (AMD EPYC).", "PBEsol+U DFPT permittivity and Born charges with their ground state (34 atoms, 24 k-points, 96-point k-mesh for the field's response in a reduced basis, spin-polarised): 14 min on 16 vCPUs (AMD EPYC).", "phono3py, harmonic phonons, after a fit of force constants to given forces (34 atoms, 250 q-points): 1.8 min on 16 vCPUs (AMD EPYC).", "phono3py, phonon Boltzmann transport by relaxation times with three-phonon scattering, after a fit of force constants to given forces (34 atoms, 250 q-points): 6.1 min on 16 vCPUs (AMD EPYC).", "Together these used 53 vCPU-hours."]}}